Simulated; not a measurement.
{"film": "Ti5Si3", "face": "Ti₅Si₃(0001)", "precursor": "TiCl4", "co_reactants": ["SiH2Cl2"], "about": "A calculated cycle of thermal atomic layer deposition (ALD), in growth on one face of the film itself, so it says nothing of nucleation on another material. Its values are calculated, and use a measurement only where they say so. The precursor and the process may never have been tried, and volatility wasn't calculated. * marks an adsorbed species, (g) a gas and (s) a solid. Formulas show which atoms are joined, and no multiple bonds.", "caveat": "In rev-vdW-DF2's tests of this slab with Cl, CO and an adatom, a finer k-mesh than the energies' moved an energy of adsorption by up to 0.005 eV (0.2%), and more held layers by 0.08 eV (3.8%), where the percentages are of those energies' mean size. The moments lie in the slab's held underside, and the calculated crystal has none. They vary by a few μB a cell with the method and the k-mesh, at little cost in energy. r²SCAN+rVV10 would make the clean slab a stronger magnet, and 10 meV an atom lower than without spin, but that state isn't used.", "series": ["Thermal ALD on Ti₅Si₃(0001) with SiH2Cl2, in which the metal's precursor changes", "Thermal ALD on Ti₅Si₃(0001) from TiCl4, in which the co-reactant changes", "Thermal ALD from TiCl4 and SiH2Cl2, in which the film or its face changes"], "conditions": "TiCl4 at 10 Pa for 2 s, then SiH2Cl2 at 100 Pa for 10 s, each followed by 5 s in vacuum.", "method": {"slab": "The slab was cut from the crystal at rev-vdW-DF2's lattice (a = 7.444, c = 5.105 Å), and is 7.7 Å thick, with its lowest 53% of atoms held and Si and Ti outermost. In rev-vdW-DF2 it had the lowest surface energy of 13 endings of 3 low-index faces that aren't polar, each in its smallest cell, at chemical potentials midway between those of the film's equilibria with its two neighbouring solids. It's a magnet in rev-vdW-DF2, with up to 0.3 μB on an atom, and the learned potentials that proposed its structures take no spin.", "dft": "Plane-wave PAW DFT in our DFT code. Each adsorbed fragment and each step was calculated alone on a slab about 11 to 14 Å wide. Learned potentials proposed poses and paths, and rev-vdW-DF2 gave the structures and the adsorbates' harmonic vibrations. r²SCAN+rVV10, optB88-vdW and RPBE are single points on those. optB88-vdW is close kin to rev-vdW-DF2, so their agreement shows little. RPBE has no dispersion, and can leave a molecule unbound on those structures, which acts as a false barrier to its landing, so its kinetics means little for bulky precursors. r²SCAN+rVV10 would make this slab a magnet, so for states with a moment it ran without spin, and rev-vdW-DF2's change with spin was added. ", "network": "The steps were listed by rule: the loss of each ligand, the scissions of small fragments, chosen transfers of H and of ligands, and the ways to volatile products. A step outside that list may be faster. A metal complex or silane that any of our cycles doses is taken only in the pose in which it lands, even where a step makes it on the face. Some have a form that is lower by 0.2 to about 2 eV, so such a step can be far too slow.", "rates": "Harmonic transition-state theory, on the adsorbates' own modes less a saddle's lowest, with those under 50 cm⁻¹ raised to that, and ideal gases with their full entropy. There's no tunnelling, and equivalent paths count once. Diffusion and a molecule's landing in its adsorbed state are assumed to have no barrier. An atom joins or leaves a solid, with no barrier, as a bare adatom. On a flat face a lone one usually lies well above the solid, so the last ligand may leave more easily at a real step or island. A metal atom can also do so with one of the face's O, as at a kink, and in a further run with one halogen. Either can give etching, which may or may not be real. Where DFT's layers of a compound film's own elements, or of Al or Zn, gather into islands, atoms also pass straight between those and the solids, which can speed etching as well as growth, though a step's values are a lone adatom's. Other atoms first have to leave theirs.", "simulation": "Our own mean-field rate equations, with 15 sites a nm² and nothing fitted to measurements, ran from the clean face for up to 100 cycles. Residues can go on building up for thousands, so even a growth that isn't marked as still changing may later fall, or stop. By-products never return, one with a metal, Si or B but no C or H leaves no faster than its vapour pressure in that functional allows (where it isn't also a reactant, and the calculated solids and 100 Pa of O2 can make it up; RPBE's is often many powers of ten above the others', and can give false etching), and the face keeps its structure. In a cycle, residues stay on top and block the face, and a solid that their chemical potentials favour is only noted. The precursor was also run by itself, on the steps that all its cycles on this face share, and once more with its metal's carbides, nitrides, oxides and phosphides free to grow and one atomic layer of the film within reach. Any carbon of its own can also become graphite, with no barrier, in a third such run, and in no other. In those three its own O, and its N except on a nitride, are crowded as its other fragments are. No other solid has a surface of its own, so the model can miss the growth of an oxide that ends a real window. The cycles ended sooner only where they repeated exactly, or were very slow to integrate. Any others are marked as still changing if their deposit varied by over 5% plus 0.005 atoms a nm² in the last 30, unless they swing. A swing's mean can depend on the time steps. The metal and each calculated compound of the film's two elements can grow, with no barrier to nucleation or to mixing, though a bare metal atom reaches a compound only through its pure solid, and one atomic layer of the earlier film can react in each cycle, or in the whole of a reactant's run by itself. Many windows rest on that depth. Si or B that nothing takes up stays adsorbed, so its dose limits itself by assumption. Bare foreign adatoms that are under 1e-20 a site name no solid, unless the face also holds islands of them, or bare carbon chains.", "crowding": "A fragment's binding weakens as in DFT's layers of it, or of one with the same two or more atoms other than H, and steeply beyond the densest, which a small cell can make too sharp for a large ligand. Any other, and NH3, is raised by the layer's spreading pressure times its van der Waals footprint, and if it's volatile by at most its binding. Any attraction in DFT's layers is left out, unless single atoms gather into islands. A gas with a calculated vapour pressure counts as volatile above 1e-4 Pa, a sharp switch that can itself start or stop the growth. Only this cycle's own layers lend their curves, so another cycle on this face may crowd the same fragment differently. A molecule that may lie on top of the layer takes almost no room, so one that evaporates slowly can pile up past a layer. A metal complex's saddle is raised as its reactants are, and any other by the mean of its two sides. There are no hydrogen bonds between unlike species, so NH3 and H2O are hindered too much. In 5678 of our rev-vdW-DF2 calculations of a fragment or a saddle in a layer of another, made after this rule was chosen, the mean rise was 0.52 eV, and 0.80 eV by this rule, whose mean error was 0.50 eV (77% of the rises' mean size). 40% of those layers were of O, CO, Cl or F, and 75% on pure metals. A full layer can jam, since a step's products need their whole size in it, which can give a false lack of growth. Growth can be very sensitive to those sizes: making one residue 7% smaller cut one cycle's a hundredfold, and giving fragments that differ only in H their own sizes, in place of one, moved some onsets by over 200 K, in several functionals alike. The model also assumes that H crowds only H, that bare metal atoms crowd only each other, that a co-reactant's own O, N, halogen, Si, B, Al or Zn species crowd only each other (but for O beside a halide or oxide precursor), and that all the rest crowd each other. In DFT's layers those groups do crowd each other. The assumption stands in for a real layer's defects and for reactions on top of it, so the groups' amounts can add up to more than a real face holds. One further run has a single group."}, "checks_against_measurements": ["This model missed our pass mark against published processes (70% of each outcome right, and temperatures within 50 K, better than guessing their median and 75% in order). So did an earlier version, whose cases guided its changes. It ran at its own doses, on flat faces, and is fitted to no case, but wasn't built blind to any. Growth counted, self-limited or not, at any temperature that the paper tried, unless one foreign solid stayed favoured. The figures are rev-vdW-DF2's. Its new cases are too few for a pass. Of 6 processes that grew the metal, it grew it in 3, but all of those are just old cases with one more dose. In 6 that grew an oxide or a nitride, it grew no metal, but nothing else either. For 7 precursors, its temperatures of decomposition were a mean 219 K from the published ones (42% of the absolute temperature; +162 K with its sign), or 120 K (23%; +40 K) if their carbon can become graphite, against 85 K for guessing their median. Many of the published ones are only upper bounds, and one is disputed. On the old cases, which are no test of the changes, it grew the metal in 19 of the 24 that did (RPBE in 4, and rev-vdW-DF2 in 2 if every adsorbate crowds every other), and wrongly in 3 of the 11 that didn't. It was off by 78 K (16%; +58 K) in 18 lowest reported temperatures of growth, against 47 K for guessing, and by 267 K (50%; +255 K) in 8 of decomposition, or 126 K (24%; +37 K) with graphite, against 86 K. Temperatures outside 50 to 650 °C count as those ends, and without graphite 9 of the 15 precursors didn't decompose below 650 °C. Most of the processes that grew the metal burn the ligands of Ru, Rh or Ir, and none confirms the model's growth from a chloride, or of a silicide or an aluminide.", "The model also missed our pass mark on published processes for Co, Cu, Ni, Pt, W and four nitrides, with no silicide or aluminide among them. They were listed beforehand, but the model was then changed after runs on closely related cycles, and a few weren't calculated. In rev-vdW-DF2 it grew the metal in 13 of 15 that did (7 if every adsorbate crowds every other, and 4 in RPBE), though two of those were only a Cu precursor's own decomposition. The count stayed at 13 until more of nitrogen's steps were added, which made it 14, but that came after these results had been seen, so the gain is no test. It grew the metal in just 2 of 12 more that had been set aside as poorer tests. It grew a conducting nitride in 2 of 10 that did, and only from 450 °C. Of 28 that gave an oxide, another nitride or nothing, it wrongly grew the conductor in 11 (4 with that crowding), and nothing in 14. With O₂ or O₃ as the only co-reactant, all 12 processes of Co, Cu, Ni and W really gave oxides, but it gave the metal in 7. It was off by a mean 122 K (23% of the absolute temperature; +89 K with its sign) in 11 lowest reported temperatures of growth, most of all on the nitrides, against 79 K for guessing their median. In 11 temperatures of decomposition, many only bounds and none on Cu or Ni, it was off by 264 K (51%; +264 K), or 135 K (26%; +84 K) with graphite, against 66 K. Those figures count as 650 °C the 2 that didn't grow below that, and the 7 that didn't decompose (1 with graphite).", "Against the tabulated enthalpies of 26 whole reactions of 12 precursors (halides, carbonyls and RuO₄), for each molecule of precursor, the mean absolute error was 1.57 eV (47% of the mean size) in rev-vdW-DF2, 1.59 (47%) in r²SCAN+rVV10, 1.94 (57%) in optB88-vdW and 1.76 (52%) in RPBE. Every one was too far uphill in every method, so the methods' spread doesn't show this error. VASP repeated three of them in all but RPBE, and was a further 0.05 to 0.36 eV uphill (2% to 13% of the error). In rev-vdW-DF2, 93 differences between them of over 0.3 eV (5.1 on average) were 15% off, and 95% had the right sign. So rev-vdW-DF2 missed our pass mark (0.5 eV and 15%). For 3 that burn two precursors' ligands, the mean absolute error was 5.53 eV (8.9% of the mean size) in rev-vdW-DF2, 4.46 (7.1%) in r²SCAN+rVV10, 5.67 (9.1%) in optB88-vdW and 4.88 (7.8%) in RPBE. So rev-vdW-DF2 missed our pass mark (the same).", "Against 15 barriers of small molecules on Ru, Rh, Ir and NiAl, derived from measurements (three are those of functionals that match molecular beams, one of them RPBE), the mean absolute error was 0.41 eV (46% of the mean size) in rev-vdW-DF2, 0.50 (55%) in r²SCAN+rVV10, 0.35 (39%) in optB88-vdW and 0.16 (18%) in RPBE. On average rev-vdW-DF2 put the 7 from the gas 0.56 eV (77%) too low, the 5 splittings on the surface 0.29 eV (31%) too low and the 3 recombinations 0.28 eV (22%) too high. In rev-vdW-DF2, 29 differences between them of over 0.2 eV (0.87 on average) were 58% off, and 86% had the right sign. So rev-vdW-DF2 missed our pass mark (0.2 eV and 25%, with differences under 50% off and 85% right in sign). RPBE met it. Trends between faces are barely tested. No measured case had a halogen, a precursor or a large ligand, or was on Mo or a silicide.", "Against 9 binding energies of H, O and small molecules on Ru, Rh and Ir, derived from measurements, the mean absolute error was 0.33 eV (29% of the mean size) in rev-vdW-DF2, 0.49 (43%) in r²SCAN+rVV10, 0.33 (29%) in optB88-vdW and 0.29 (25%) in RPBE. In rev-vdW-DF2, all of them were too strong. RPBE's error is mostly that of NH₃ and two alkanes, which it binds too weakly or not at all. In rev-vdW-DF2, 7 differences between them of over 0.2 eV (0.61 on average) were 25% off, and 100% had the right sign. So rev-vdW-DF2 missed our pass mark (0.2 eV and 25%, with differences under 50% off and 85% right in sign). Trends between faces are barely tested. No measured case had a halogen, a precursor or a large ligand, or was on Mo or a compound."], "this_network": {"fragments": 25, "steps": {"with a saddle": 24, "with no saddle on their lowest proposed path": 3, "with an estimated top": 5, "dropped, since a fragment of theirs falls apart by itself": 1}, "layers": 7}, "how_steps_are_given": "Each functional's list is the reaction energy and the barrier (electronic, in eV), and log10 of the rate constant per second at 200, 300 and 400 °C. All are for the bare face, and count from reactants that lie apart, so crowding changes them. A rate is the constant times each reactant's coverage, and a landing's is for one site at its dose's pressure. The bonds and the prefactor are rev-vdW-DF2's, and the prefactor goes with the electronic barrier at 300 °C. The lists of fastest steps rank only scissions, chosen transfers and desorption, and not additions or most other reverse steps, which may be faster.", "cycle": {"simulation": "rev-vdW-DF2's at 400 °C", "outcome": "etching; a dose converts or removes nearly all of the main solid within reach, so the amounts may depend on that assumed depth", "route": "A closed route for one unit of film, which doesn't run at any useful rate. It's pieced together from the commonest steps in any of that simulation's cycles, with a preference for taking up a co-reactant and for ordinary by-products.", "net": {"reaction": "5 TiCl4(g) + 16 SiH2Cl2(g) → Ti5Si3(s) + 13 SiCl4(g) + 16 H2(g)", "electronic energy, and free energy at 200, 300 and 400 °C with each gas at 1 bar, in eV": {"rev-vdW-DF2": [1.59, -0.85, -1.23, -1.65], "r²SCAN+rVV10": [1.45, -0.99, -1.38, -1.79], "optB88-vdW": [3.01, 0.57, 0.18, -0.24], "RPBE": [4.33, 1.89, 1.51, 1.09]}, "agreement": "The functionals disagree on the sign at 300 °C, where they differ by up to 2.89 eV, or 269% of its mean size.", "by_other_methods": {"about": "Enthalpy at 298 K, partly from measurement. The gases and the solid's free atoms are in each method, in Gaussians, with rev-vdW-DF2's vibrations. The atoms condense by their elements' measured enthalpies of sublimation (CRC Handbook, 2000), and a compound forms from its elements in rev-vdW-DF2. It has no spin–orbit coupling, whose lowering of a heavy atom would put deposition further downhill. No rate or simulation uses it. Against the tabulated enthalpies of 12 reductions of gaseous halides and oxides by H₂, the mean absolute error was 0.46 eV (20% of the mean size) in ωB97M-V, 0.55 (23%) in ωB97M(2) and 0.35 (15%) in CCSD(T). So ωB97M-V missed our pass mark (0.5 eV and 15%). On the 26 reactions by which the slabs' methods were checked, the mean absolute error was 0.72 eV (21% of the mean size) in ωB97M-V, 0.85 (25%) in ωB97M(2) and 0.32 (9.4%) in CCSD(T). On the 3 that burn ligands, the mean absolute error was 1.68 eV (2.7% of the mean size) in ωB97M-V, 1.68 (2.7%) in ωB97M(2) and 0.32 (2.1%) in CCSD(T) (on the 1 that gave a value). No scored case had Rh or Ir.", "enthalpy_at_25_°C_eV": {"CCSD(T)": -1.69, "ωB97M-V": -4.52, "ωB97M(2)": -1.97}}}, "doses": [{"dose": "TiCl4", "sum": "5 TiCl4(g) + 13 Si* → Ti5Si3(s) + 10 SiCl2*", "steps": [{"step": "TiCl4(g) → TiCl4*", "times": "5", "rev-vdW-DF2": [-2.75, 0.0, 3.8, 3.7, 3.7], "r²SCAN+rVV10": [-2.92, 0.0, 3.8, 3.7, 3.7], "optB88-vdW": [-2.77, 0.0, 3.8, 3.7, 3.7], "RPBE": [-1.37, 0.0, 3.8, 3.7, 3.7]}, {"step": "TiCl4* → TiCl3* + Cl*, with no saddle by assumption", "times": "5", "note": "Many starts of TiCl4* fell apart as they relaxed on the learned potential PET-MAD, so the simulation lets it split and rejoin with no saddle, beside any path that has one. DFT didn't test that.", "reaction_energy_eV": {"rev-vdW-DF2": -2.29, "r²SCAN+rVV10": -2.37, "optB88-vdW": -2.17, "RPBE": -1.97}}, {"step": "TiCl3* → TiCl2* + Cl*", "times": "5", "rev-vdW-DF2": [-0.57, 0.37, 8.7, 9.4, 9.8], "r²SCAN+rVV10": [-0.56, 0.42, 8.2, 8.9, 9.5], "optB88-vdW": [-0.53, 0.37, 8.7, 9.4, 9.8], "RPBE": [-0.45, 0.43, 8.0, 8.8, 9.4], "bonds_at_the_saddle": "Ti–Cl 2.91 Å", "log10_prefactor": 12.6}, {"step": "TiCl2* → TiCl* + Cl*", "times": "5", "rev-vdW-DF2": [-0.51, 0.35, 9.0, 9.6, 10.1], "r²SCAN+rVV10": [-0.51, 0.39, 8.6, 9.3, 9.8], "optB88-vdW": [-0.47, 0.33, 9.1, 9.7, 10.2], "RPBE": [-0.37, 0.38, 8.7, 9.4, 9.8], "bonds_at_the_saddle": "Ti–Cl 2.83 Å", "log10_prefactor": 12.7}, {"step": "TiCl* → Ti* + Cl*", "times": "5", "rev-vdW-DF2": [-0.4, 0.46, 7.8, 8.6, 9.2], "r²SCAN+rVV10": [-0.39, 0.51, 7.3, 8.2, 8.9], "optB88-vdW": [-0.36, 0.46, 7.8, 8.6, 9.2], "RPBE": [-0.2, 0.54, 7.0, 8.0, 8.7], "bonds_at_the_saddle": "Ti–Cl 2.94 Å", "log10_prefactor": 12.7}, {"step": "Ti* → Ti(s)", "times": "5", "reaction_energy_eV": {"rev-vdW-DF2": 0.0, "r²SCAN+rVV10": -0.03, "optB88-vdW": -0.03, "RPBE": 0.03}}, {"step": "5/4 Ti(s) + Si* → 1/4 Ti5Si4(s)", "times": "4", "reaction_energy_eV": {"rev-vdW-DF2": -1.54, "r²SCAN+rVV10": -1.71, "optB88-vdW": -1.47, "RPBE": -1.63}}, {"step": "Ti5Si4(s) → Ti5Si3(s) + Si*", "reaction_energy_eV": {"rev-vdW-DF2": 0.73, "r²SCAN+rVV10": 0.78, "optB88-vdW": 0.71, "RPBE": 0.79}}, {"step": "Cl* + Si* → SiCl*", "times": "10", "rev-vdW-DF2": [1.47, 1.53, -2.9, -0.1, 1.9], "r²SCAN+rVV10": [1.6, 1.68, -4.5, -1.4, 0.8], "optB88-vdW": [1.46, 1.49, -2.5, 0.3, 2.2], "RPBE": [1.27, 1.33, -0.8, 1.6, 3.4], "bonds_at_the_saddle": "Si–Cl 2.59 Å", "log10_prefactor": 13.3}, {"step": "SiCl* + Cl* → SiCl2*", "times": "10", "rev-vdW-DF2": [0.86, 1.5, -3.2, -0.4, 1.5], "r²SCAN+rVV10": [0.87, 1.5, -3.3, -0.5, 1.5], "optB88-vdW": [0.82, 1.42, -2.3, 0.3, 2.1], "RPBE": [0.66, 1.11, 0.9, 3.0, 4.5], "bonds_at_the_saddle": "Si–Cl 3.13 Å", "log10_prefactor": 12.7}]}, {"dose": "SiH2Cl2", "sum": "16 SiH2Cl2(g) + 10 SiCl2* → 13 SiCl4(g) + 16 H2(g) + 13 Si*", "steps": [{"step": "SiH2Cl2(g) → SiH2Cl2*", "times": "16", "rev-vdW-DF2": [-2.7, 0.0, 4.9, 4.9, 4.8], "r²SCAN+rVV10": [-2.83, 0.0, 4.9, 4.9, 4.8], "optB88-vdW": [-2.6, 0.0, 4.9, 4.9, 4.8], "RPBE": [-1.68, 0.0, 4.9, 4.9, 4.8]}, {"step": "SiH2Cl2* → SiHCl2* + H*", "times": "3", "rev-vdW-DF2": [-1.22, 0.4, 9.1, 9.7, 10.2], "r²SCAN+rVV10": [-1.27, 0.44, 8.5, 9.3, 9.8], "optB88-vdW": [-1.19, 0.41, 8.9, 9.6, 10.1], "RPBE": [-1.01, 0.44, 8.5, 9.3, 9.8], "bonds_at_the_saddle": "Si–H 2.19 Å", "log10_prefactor": 13.2}, {"step": "SiH2Cl2* → SiH2Cl* + Cl*, with no saddle by assumption", "times": "13", "note": "Many starts of SiH2Cl2* fell apart as they relaxed on the learned potential PET-MAD, so the simulation lets it split and rejoin with no saddle, beside any path that has one. DFT didn't test that.", "reaction_energy_eV": {"rev-vdW-DF2": -1.69, "r²SCAN+rVV10": -1.73, "optB88-vdW": -1.67, "RPBE": -1.35}}, {"step": "SiH2Cl* → SiHCl* + H*", "times": "13", "rev-vdW-DF2": [-0.84, 0.37, 9.3, 9.9, 10.4], "r²SCAN+rVV10": [-0.84, 0.53, 7.6, 8.6, 9.2], "optB88-vdW": [-0.83, 0.37, 9.3, 10.0, 10.4], "RPBE": [-0.76, 0.51, 7.8, 8.7, 9.4], "bonds_at_the_saddle": "Si–H 2.04 Å", "log10_prefactor": 13.2}, {"step": "SiHCl* → SiH* + Cl*", "times": "13", "note": "Its lowest proposed path only rose, with no saddle, so the barrier is a lower bound for that path.", "rev-vdW-DF2": [-1.1, 0.15, 11.4, 11.7, 11.9], "r²SCAN+rVV10": [-1.14, 0.19, 11.0, 11.3, 11.6], "optB88-vdW": [-1.07, 0.12, 11.7, 11.9, 12.1], "RPBE": [-0.89, 0.15, 11.4, 11.7, 11.9], "log10_prefactor": 13.0}, {"step": "SiHCl2* + Cl* → SiHCl3*", "times": "3", "rev-vdW-DF2": [1.95, 2.0, -8.0, -4.2, -1.5], "r²SCAN+rVV10": [2.05, 2.16, -9.7, -5.6, -2.7], "optB88-vdW": [1.89, 1.91, -7.0, -3.4, -0.9], "RPBE": [1.64, 1.82, -6.0, -2.6, -0.2], "bonds_at_the_saddle": "Cl–Si 2.46 Å", "log10_prefactor": 13.4}, {"step": "SiHCl3* → SiCl3* + H*", "times": "3", "rev-vdW-DF2": [-1.44, 0.3, 9.7, 10.2, 10.6], "r²SCAN+rVV10": [-1.54, 0.3, 9.7, 10.2, 10.6], "optB88-vdW": [-1.39, 0.33, 9.4, 10.0, 10.3], "RPBE": [-1.26, 0.35, 9.2, 9.8, 10.2], "bonds_at_the_saddle": "Si–H 2.09 Å", "log10_prefactor": 12.9}, {"step": "SiCl2* + Cl* → SiCl3*", "times": "10", "rev-vdW-DF2": [1.49, 2.11, -9.3, -5.4, -2.6], "r²SCAN+rVV10": [1.47, 2.27, -11.0, -6.7, -3.8], "optB88-vdW": [1.48, 2.07, -8.8, -5.0, -2.3], "RPBE": [1.27, 1.94, -7.4, -3.8, -1.3], "bonds_at_the_saddle": "Si–Cl 3.09 Å", "log10_prefactor": 13.2}, {"step": "SiCl3* + Cl* → SiCl4*", "times": "13", "rev-vdW-DF2": [2.46, 2.48, -13.1, -8.5, -5.3], "r²SCAN+rVV10": [2.62, 2.65, -15.0, -10.1, -6.6], "optB88-vdW": [2.39, 2.4, -12.3, -7.8, -4.7], "RPBE": [2.21, 2.21, -10.3, -6.2, -3.3], "bonds_at_the_saddle": "Cl–Si 2.79 Å", "log10_prefactor": 13.2}, {"step": "SiCl4* → SiCl4(g)", "times": "13", "rev-vdW-DF2": [2.35, 2.35, -8.3, -4.1, -1.2], "r²SCAN+rVV10": [2.31, 2.31, -7.9, -3.8, -0.9], "optB88-vdW": [2.35, 2.35, -8.2, -4.1, -1.1], "RPBE": [0.93, 0.93, 6.8, 8.4, 9.4], "log10_prefactor": 16.6}, {"step": "SiH* → Si* + H*", "times": "13", "rev-vdW-DF2": [-0.9, 0.25, 10.6, 11.0, 11.3], "r²SCAN+rVV10": [-0.99, 0.23, 10.7, 11.1, 11.4], "optB88-vdW": [-0.88, 0.27, 10.3, 10.7, 11.1], "RPBE": [-0.83, 0.26, 10.5, 10.9, 11.2], "bonds_at_the_saddle": "Si–H 2.11 Å", "log10_prefactor": 13.2}, {"step": "2 H* → H2*", "times": "16", "rev-vdW-DF2": [2.3, 2.41, -12.1, -7.6, -4.4], "r²SCAN+rVV10": [2.49, 2.59, -14.1, -9.2, -5.8], "optB88-vdW": [2.28, 2.4, -12.1, -7.5, -4.4], "RPBE": [2.16, 2.29, -10.9, -6.5, -3.5], "bonds_at_the_saddle": "H–H 0.84 Å", "log10_prefactor": 13.6}, {"step": "H2* → H2(g)", "times": "16", "rev-vdW-DF2": [0.38, 0.38, 10.9, 11.4, 11.8], "r²SCAN+rVV10": [0.42, 0.42, 10.5, 11.1, 11.5], "optB88-vdW": [0.36, 0.36, 11.2, 11.7, 12.0], "RPBE": [0.17, 0.17, 13.0, 13.1, 13.1], "log10_prefactor": 14.8}]}]}, "competing_reactions": {"fastest_steps_of_each_reactant_and_ligand": {"TiCl4*": [{"step": "TiCl4* → TiCl3* + Cl*", "rev-vdW-DF2": [-2.29, 0.05, 12.1, 12.1, 12.2], "r²SCAN+rVV10": [-2.37, 0.09, 11.6, 11.8, 11.9], "optB88-vdW": [-2.17, 0.1, 11.5, 11.6, 11.8], "RPBE": [-1.97, 0.12, 11.3, 11.6, 11.7], "bonds_at_the_saddle": "Ti–Cl 2.54 Å", "log10_prefactor": 12.6}, {"step": "TiCl4* + Si* → TiCl3* + SiCl*", "note": "Its top isn't a converged saddle, but is held where a learned potential's was.", "rev-vdW-DF2": [-0.82, 0.6, 6.6, 7.7, 8.5], "r²SCAN+rVV10": [-0.77, 0.75, 5.0, 6.4, 7.3], "optB88-vdW": [-0.72, 0.67, 5.8, 7.1, 8.0], "RPBE": [-0.7, 0.71, 5.5, 6.8, 7.7], "log10_prefactor": 13.0}, {"step": "TiCl4* + SiH3* → TiCl3* + SiH3Cl*", "rev-vdW-DF2": [-0.76, 0.63, 6.0, 7.2, 8.0], "r²SCAN+rVV10": [-0.8, 0.68, 5.5, 6.8, 7.7], "optB88-vdW": [-0.66, 0.65, 5.8, 7.0, 7.9], "RPBE": [-0.63, 0.81, 4.1, 5.6, 6.7], "bonds_at_the_saddle": "Ti–Cl 3.75 Å, Cl–Si 2.47 Å", "log10_prefactor": 12.8}, {"step": "TiCl4* → TiCl4(g)", "rev-vdW-DF2": [2.75, 2.75, -11.5, -6.6, -3.2], "r²SCAN+rVV10": [2.92, 2.92, -13.4, -8.1, -4.5], "optB88-vdW": [2.77, 2.77, -11.8, -6.8, -3.4], "RPBE": [1.37, 1.37, 3.1, 5.5, 7.1], "log10_prefactor": 17.6}], "SiH2Cl2*": [{"step": "SiH2Cl2* → SiH2Cl* + Cl*", "rev-vdW-DF2": [-1.69, 0.06, 12.3, 12.4, 12.5], "r²SCAN+rVV10": [-1.73, 0.09, 12.0, 12.1, 12.2], "optB88-vdW": [-1.67, 0.05, 12.4, 12.5, 12.6], "RPBE": [-1.35, 0.06, 12.3, 12.4, 12.4], "bonds_at_the_saddle": "Cl–Si 2.74 Å", "log10_prefactor": 12.9}, {"step": "SiH2Cl2* → SiHCl2* + H*", "values": "as above"}, {"step": "SiH2Cl2* → SiH2Cl2(g)", "rev-vdW-DF2": [2.7, 2.7, -10.9, -6.0, -2.6], "r²SCAN+rVV10": [2.83, 2.83, -12.4, -7.3, -3.7], "optB88-vdW": [2.6, 2.6, -9.9, -5.2, -1.9], "RPBE": [1.68, 1.68, -0.1, 2.9, 5.0], "log10_prefactor": 17.7}]}, "the_precursor_alone": {"about": "One dose and purge of the precursor on the clean face at 400 °C, in rev-vdW-DF2's simulation.", "gases_given_off_less_taken_up_per_nm2": {"TiCl3(g)": 21, "TiCl4(g)": -18}, "left_on_each_nm2": {"TiCl3*": 2.9, "SiCl2*": 1.3, "Si*": 0.49, "Cl*": 0.051}, "doubt": "For its gases to leave at 400 °C, the model's crowding has to weaken their binding: TiCl3's by at least 1.8 eV. On a real face they may stay, or react in another way.", "one_of_its_routes": "1/21 Ti5Si3(s) + TiCl4(g) → 26/21 TiCl3(g) + 1/7 SiCl2*", "steps": [{"step": "TiCl4(g) → TiCl4*", "values": "as above"}, {"step": "TiCl4* → TiCl3* + Cl*, with no saddle by assumption", "values": "as above"}, {"step": "TiCl3* → TiCl3(g)", "times": "26/21", "rev-vdW-DF2": [4.34, 4.34, -27.5, -19.6, -14.1], "r²SCAN+rVV10": [4.35, 4.35, -27.6, -19.7, -14.2], "optB88-vdW": [4.25, 4.25, -26.5, -18.8, -13.4], "RPBE": [2.93, 2.93, -12.5, -7.3, -3.6], "log10_prefactor": 18.5}, {"step": "TiCl2* + Cl* → TiCl3*", "times": "5/21", "rev-vdW-DF2": [0.57, 0.94, 3.1, 4.8, 6.0], "r²SCAN+rVV10": [0.56, 0.98, 2.7, 4.5, 5.8], "optB88-vdW": [0.53, 0.9, 3.5, 5.2, 6.4], "RPBE": [0.45, 0.88, 3.7, 5.4, 6.5], "bonds_at_the_saddle": "Ti–Cl 2.91 Å", "log10_prefactor": 13.1}, {"step": "SiCl* + Cl* → SiCl2*", "times": "1/7", "values": "as above"}, {"step": "1/2 TiSi2(s) → 1/2 Ti(s) + Si*", "times": "10/21", "reaction_energy_eV": {"rev-vdW-DF2": 0.57, "r²SCAN+rVV10": 0.64, "optB88-vdW": 0.48, "RPBE": 0.68}}, {"step": "Ti(s) → Ti*", "times": "5/21", "reaction_energy_eV": {"rev-vdW-DF2": 0.0, "r²SCAN+rVV10": 0.03, "optB88-vdW": 0.03, "RPBE": -0.03}}, {"step": "Ti* + Cl* → TiCl*", "times": "5/21", "rev-vdW-DF2": [0.4, 0.86, 4.0, 5.6, 6.7], "r²SCAN+rVV10": [0.39, 0.9, 3.6, 5.3, 6.5], "optB88-vdW": [0.36, 0.82, 4.5, 6.0, 7.1], "RPBE": [0.2, 0.74, 5.3, 6.7, 7.6], "bonds_at_the_saddle": "Ti–Cl 2.94 Å", "log10_prefactor": 13.2}, {"step": "TiCl* + Cl* → TiCl2*", "times": "5/21", "rev-vdW-DF2": [0.51, 0.85, 4.0, 5.6, 6.7], "r²SCAN+rVV10": [0.51, 0.89, 3.6, 5.3, 6.4], "optB88-vdW": [0.47, 0.8, 4.6, 6.1, 7.1], "RPBE": [0.37, 0.74, 5.2, 6.6, 7.5], "bonds_at_the_saddle": "Ti–Cl 2.83 Å", "log10_prefactor": 13.1}, {"step": "Cl* + Si* → SiCl*", "times": "1/7", "values": "as above"}, {"step": "1/7 Ti5Si3(s) + Si* → 5/7 TiSi2(s)", "times": "1/3", "reaction_energy_eV": {"rev-vdW-DF2": -0.04, "r²SCAN+rVV10": -0.05, "optB88-vdW": 0.05, "RPBE": -0.16}}]}, "by_thermodynamics": {"about": "Each reactant's most favourable overall reaction by itself or with the film, whatever its rate, among the calculated solids and this network's gases, by rev-vdW-DF2's free energy at 300 °C.", "TiCl4": {"reaction": "4/5 Ti5Si3(s) + TiCl4(g) → 3/5 Ti5Si4(s) + 2 TiCl2(s)", "electronic energy, and free energy at 200, 300 and 400 °C with each gas at 1 bar, in eV": {"rev-vdW-DF2": [-1.48, -0.27, -0.03, 0.2], "r²SCAN+rVV10": [-1.61, -0.4, -0.16, 0.07], "optB88-vdW": [-1.72, -0.5, -0.27, -0.03], "RPBE": [0.61, 1.83, 2.06, 2.3]}, "agreement": "The functionals disagree on the sign at 300 °C, where they differ by up to 2.33 eV, or 370% of its mean size."}, "SiH2Cl2": {"reaction": "13/5 Ti5Si3(s) + SiH2Cl2(g) → 11/5 Ti5Si4(s) + TiCl2(s) + TiH2(s)", "electronic energy, and free energy at 200, 300 and 400 °C with each gas at 1 bar, in eV": {"rev-vdW-DF2": [-3.36, -2.16, -1.93, -1.69], "r²SCAN+rVV10": [-3.45, -2.25, -2.01, -1.78], "optB88-vdW": [-3.49, -2.29, -2.06, -1.82], "RPBE": [-1.67, -0.47, -0.24, 0.0]}, "agreement": "The functionals agree on the sign at 300 °C, where they differ by up to 1.82 eV, or 117% of its mean size."}}, "decomposition_in_the_gas": {"method": "Single points in Gaussian bases in our DFT code, on PBE0-D3(BJ) structures, for the single steps that a search with the learned potential OrbMol-v2 found likeliest. Saddles have transition-state theory's rates, and bonds that break without one a ceiling, from rejoining at every collision. The rates are for 10 Pa of the vapour in 100 Pa of N2, and are forward ones alone, so less is lost where the products rejoin. Surfaces, chains and routes of several steps aren't counted, and can be far faster. Against 5 measured rates of silanes' and aluminium alkyls' eliminations at high pressure, the rates were off by a mean factor of 18.1 in ωB97M-V, 19.8 in PBE0-D3(BJ) and 86.0 in r²SCAN-D4. As free-energy barriers, in ωB97M-V, 8 differences between them of over 0.2 eV (0.68 on average) were 29% off, and 100% had the right sign. So ωB97M-V missed our pass mark (tenfold, with differences under 50% off and 85% right in sign). No transition metal's rate was checked, nor the slowing at low pressure. These rates aren't in the simulation.", "TiCl4": {"fastest_at_400_°C": "TiCl4 → TiCl3 + Cl", "log10 of a ceiling on the calculated channels' forward rate per second at 200, 300 and 400 °C": {"ωB97M-V": [-22.1, -15.8, -11.4], "PBE0-D3(BJ)": [-23.9, -17.2, -12.6], "r²SCAN-D4": [-27.6, -20.2, -15.1], "ωB97M(2)": [-24.8, -17.9, -13.2], "CCSD(T)": [-24.4, -17.6, -13.0]}}, "SiH2Cl2": {"fastest_at_400_°C": "SiH2Cl2 → SiHCl + HCl", "log10 of the calculated channels' forward rate per second at 200, 300 and 400 °C": {"ωB97M-V": [-18.9, -13.3, -9.4], "PBE0-D3(BJ)": [-17.4, -12.1, -8.4], "r²SCAN-D4": [-18.2, -12.7, -8.9], "ωB97M(2)": [-19.7, -14.0, -10.0], "CCSD(T)": [-19.3, -13.6, -9.7]}}}}, "simulated_growth": {"about": "Simulated every 25 °C. Growth is the metal's atoms a nm² in the last cycle, and counts from 0.15. It's unlimited, as in chemical vapour deposition, if it's over 30 or if a dose of the precursor by itself still deposits over a quarter as much after 200 to 1,900 s of it, on the shared steps, which lack any traps or routes that this cycle's add. That deposit may then still be changing, by tenfold or more. What one reactant deposits otherwise is named at about that share, and etching is a net loss of the metal. Such rates assume an endless supply of gas. Self-limited growth needn't be saturated, since the cycle may clear the residues that stop a reactant by itself. A window is where growth is self-limited, the metal's share of the deposit is within 9 at.% of the film's, the precursor doesn't go on depositing with its residues, and no foreign solid is named. One is named only if it's favoured at the end of every dose (in unlimited growth, of the precursor's), among the elements and the incomplete set of compounds, nearly all binary, that were calculated. The face also has to hold over one atom a nm² of each of its foreign elements, even if only in whole ligands, so a solid may be favoured within a window too. Of several, the one that gains most for each of its atoms is named, though another may be more stable. Where the cycles swing, and no solid passes that test in all of them, one that passes it in over half of them is named. All four functionals put every checked deposition from a halide, a carbonyl or RuO4 too far uphill, by about half of its enthalpy's mean size, so a lack of growth, or etching, may be false even where they agree.", "doubt": "In rev-vdW-DF2 at 250 to 400 °C a dose converts or removes nearly all of the main solid in the one layer within reach, so with a deeper reach it might go on.", "rev-vdW-DF2": {"outcomes": {"50 to 125 °C": "no growth of Ti5Si3, with solid TiCl3 favoured", "150 to 200 °C": "etching, with solid TiCl3 favoured", "225 °C": "etching", "250 to 650 °C": "etching; a dose converts or removes nearly all of the main solid within reach, so the amounts may depend on that assumed depth"}, "°C": [100, 150, 200, 250, 300, 350, 400], "Ti in a cycle": [0, -0.64, -1.1, -7.3, -9.4, -9.4, -9.4], "Si in a cycle": [0, -0.38, -0.66, -4.4, -5.6, -5.6, -5.6], "Ti from the precursor alone": [0, 0, 0, -0.013, -0.02, "etches all within reach", "etches all within reach"], "at_125_°C_where_the_cycles_give_no_growth": {"left_on_each_nm2": {"H*": 5.9, "Cl*": 5.6, "SiH3Cl*": 3.2, "SiH2Cl*": 2.3}}}, "r²SCAN+rVV10": {"outcomes": {"50 to 150 °C": "no growth of Ti5Si3, with solid TiCl3 favoured", "175 °C": "etching, with solid TiCl3 favoured", "225 to 250 °C": "etching, with solid TiCl3 favoured", "275 °C": "etching, with solid Ti7Cl16 favoured", "300 to 325 °C": "etching", "350 to 625 °C": "etching; a dose converts or removes nearly all of the main solid within reach, so the amounts may depend on that assumed depth", "650 °C": "the equations couldn't be integrated"}, "°C": [100, 150, 200, 250, 300, 350, 400], "Ti in a cycle": [0, -0.0073, -9.4], "Si in a cycle": [0, 0, -5.6], "Ti from the precursor alone": [0, 0, 0, -0.02, -0.042, "etches all within reach", "etches all within reach"], "at_200_°C_where_the_cycles_give_no_growth": {"left_on_each_nm2": {"SiH2Cl*": 6.7, "H*": 4.8, "Cl*": 4.2, "SiHCl2*": 0.7}}}, "optB88-vdW": {"outcomes": {"50 to 100 °C": "no growth of Ti5Si3, with solid TiCl3 favoured", "125 to 150 °C": "etching, with solid TiCl3 favoured", "175 °C": "etching, with solid TiCl3 favoured; a dose converts or removes nearly all of the main solid within reach, so the amounts may depend on that assumed depth", "200 to 225 °C": "etching, with solid TiCl3 favoured", "250 °C": "etching, with solid Ti7Cl16 favoured; a dose converts or removes nearly all of the main solid within reach, so the amounts may depend on that assumed depth", "275 to 650 °C": "etching; a dose converts or removes nearly all of the main solid within reach, so the amounts may depend on that assumed depth"}, "°C": [100, 150, 200, 250, 300, 350, 400], "Ti in a cycle": [0, -0.57, -1.1, -9.2, -9.4, -9.4, -9.4], "Si in a cycle": [0, -0.34, -0.67, -5.5, -5.6, -5.6, -5.6], "Ti from the precursor alone": [0, 0, 0, -0.046, -0.039, "etches all within reach", "etches all within reach"], "at_100_°C_where_the_cycles_give_no_growth": {"left_on_each_nm2": {"Cl*": 5.8, "H*": 5.5, "SiH3Cl*": 2.2, "SiH2Cl*": 1.8}}}, "RPBE": {"outcomes": {"50 to 75 °C": "no growth of Ti5Si3, with solid TiCl3 favoured", "100 °C": "etching, with solid TiCl3 favoured", "125 to 150 °C": "etching", "175 to 650 °C": "etching; a dose converts or removes nearly all of the main solid within reach, so the amounts may depend on that assumed depth"}, "°C": [100, 150, 200, 250, 300, 350, 400], "Ti in a cycle": [-0.22, -4.0, -9.4, -9.4, -9.4, -9.4, -9.4], "Si in a cycle": [-0.13, -2.4, -5.6, -5.6, -5.6, -5.6, -5.6], "Ti from the precursor alone": [0, 0, -0.03, "etches all within reach", "etches all within reach", "etches all within reach", "etches all within reach"], "at_75_°C_where_the_cycles_give_no_growth": {"left_on_each_nm2": {"Cl*": 5.2, "H*": 3.4, "SiCl3*": 2.5, "SiCl2*": 0.66}}}, "rev-vdW-DF2, if every adsorbate crowds every other": {"50 to 200 °C": "no growth of Ti5Si3, with solid TiCl3 favoured", "225 to 250 °C": "etching, with solid TiCl3 favoured", "275 °C": "etching, with solid Ti7Cl16 favoured", "300 to 650 °C": "etching; a dose converts or removes nearly all of the main solid within reach, so the amounts may depend on that assumed depth"}, "rev-vdW-DF2, if a metal atom can join or leave the film with one halogen, as at a kink": {"50 to 125 °C": "no growth of Ti5Si3, with solid TiCl3 favoured", "150 to 175 °C": "etching, with solid TiCl3 favoured", "200 to 225 °C": "etching, with solid TiCl3 favoured; a dose converts or removes nearly all of the main solid within reach, so the amounts may depend on that assumed depth", "250 to 650 °C": "etching; a dose converts or removes nearly all of the main solid within reach, so the amounts may depend on that assumed depth"}}, "one_simulated_cycle": {"about": "Cycle 3 of rev-vdW-DF2's simulation at 400 °C, on each nm². Only the largest amounts are given.", "doses": [{"dose": "TiCl4", "gases_given_off_less_taken_up": {"TiCl3(g)": 6.3, "TiCl4(g)": -5.7}, "left_after_its_purge": {"TiCl3*": 2.9, "SiCl2*": 2.8, "H*": 2.1, "Si*": 1.1, "Cl*": 0.088}, "change_in_solids": {"TiSi(s)": 5.1, "Ti5Si3(s)": -1.9, "Ti5Si4(s)": 0.15, "TiSi2(s)": 0.045}}, {"dose": "SiH2Cl2", "gases_given_off_less_taken_up": {"SiH2Cl2(g)": -250000, "SiHCl3(g)": 120000, "SiH3Cl(g)": 120000, "SiCl2(g)": 3000, "H2(g)": 3000, "SiH4(g)": 460, "SiCl4(g)": 9.4}, "left_after_its_purge": {"SiCl2*": 3.3, "Cl*": 3.2, "H*": 2.1, "Si*": 0.6, "SiCl3*": 0.24}, "change_in_solids": {"TiSi(s)": -5.1, "Ti5Si4(s)": -0.15, "TiSi2(s)": -0.045}}]}, "simulated_window_up_to_400_°C": {"rev-vdW-DF2": "none", "r²SCAN+rVV10": "none", "optB88-vdW": "none", "RPBE": "none", "agreement": "No functional has one.", "rev-vdW-DF2, if every adsorbate crowds every other": "none", "rev-vdW-DF2, if a metal atom can join or leave the film with one halogen, as at a kink": "none"}}